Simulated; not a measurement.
{"material": "amorphous Ti₅₀Al₅₀", "nominal_atomic_percent": {"Al": 50, "Ti": 50}, "how_its_cells_were_made": "The learned potential PET-MAD-S 1.6 cooled 6 melts of about 100 atoms (starting temperature 1900 to 2400 K) at 61 to 230 K/ps, with its pressure corrected to DFT's, to 45% of their starting temperature, and then to 300 K in a few ps. VASP, in r²SCAN at one k-point, without spin, then relaxed each glass's atoms and volume at 0 K. So fast a quench leaves more disorder than a real glass has, and the composition may really crystallise or unmix.", "cells": 6, "density": {"method": "The volume that VASP's r²SCAN gave after the learned potential's quench.", "known_error": "Against 31 measured amorphous metals it was 3% high on average, and its root-mean-square error in a change was 9%.", "g_per_cm3": 3.75}, "resistivity": {"method": "Calculated by the Kubo–Greenwood formula, in r²SCAN without spin, by our plane-wave PAW DFT code, at 500 eV on a shifted 3×3×3 mesh. The formula's delta function is broadened to a half-width of 0.1 eV at 1/e of its height. The cells' conductivities are averaged over the axes and then over the cells. The structure is VASP's relaxed one, with no thermal motion, so the temperature enters only by the Fermi function. Spin–orbit coupling, localisation beyond the cell, and a real sample's impurities, voids and surfaces are left out.", "known_error": "It narrowly missed our bar on 93 measured amorphous metals with under 40% of Mn, Fe and Co. It was about 10% low on average, and the root-mean-square error of the logarithm was 26% (32% among films), against 53% for one constant. By a split made afterwards, the 71 that are based on transition metals give 21% against 28%, with 83% of clearly different pairs in the right order, where our bar is 85%. All ten that measure over 300 µΩ cm came out at 0.4 to 0.7 of that. Only one of the 93 held nitrogen, and none was a boride or phosphide of an early transition metal.", "numerical_tests": "In tests on other cells, a 4×4×4 mesh moved seven resistivities by −2 to +7%. In PBEsol, 200 atoms moved three glasses' by about 1%, and raised a better conductor's by 19%. Our own sum on VASP's matrix elements agreed within 3% in three cells, in r²SCAN and PBEsol.", "cautions": ["Some of these results are doubtful; see the notes after them."], "at_300_k_microohm_cm": 213.0, "its_standard_error_over_the_cells": 2.0, "by_cell_microohm_cm": {"1": 222.0, "2": 212.0, "3": 215.0, "4": 207.0, "5": 218.0, "6": 207.0}, "at_other_broadenings_microohm_cm": {"0.05 eV": 225.0, "0.2 eV": 207.0, "0.4 eV": 194.0}, "notes_on_the_results": {"cautions": ["In cell 4, Bragg reflections are stronger than in most of our glasses, and such partial order can lower the resistivity.", "In cells 1, 2, 3, 5 and 6, the program found no broadening at which the conductivity is level at 300 K.", "The ten checked alloys that were calculated at over 200 µΩ cm came out at 0.5 to 1.4 of their measured values, and mostly too low."]}}, "thermal_conductivity": {"method": "The electrons' part is from the same Kubo–Greenwood sums, in r²SCAN without spin, by our plane-wave PAW DFT code. The vibrations' part is by the harmonic theory of Allen and Feldman, in r²SCAN without spin, by our plane-wave PAW DFT code. That relaxed the atoms of cells 1 and 2 again, and found the force constants by perturbation theory, at 500 eV and Γ with the levels smeared by 0.2 eV. They were interpolated to 4×4×4 wavevectors, and the theory's delta function was given a standard deviation of 0.76 to 0.77 meV. The structure is frozen at every temperature. Anharmonicity and the long free paths of sound waves are left out.", "known_error": "It failed our check on 17 totals from laboratories, with a root-mean-square error of the logarithm of 44%, against 42% for a guess from one resistivity for all. Without one paper's three Fe–Sn films, whose values are indirect, those are 27 and 39%. By a split made afterwards, the seven non-magnetic ones, all bulk glasses of Zr or Pd, give 9 and 15%, but are too few to judge by. The electrons' part has the resistivity's error. In five non-magnetic glasses the vibrations' part was 0.4 to 0.8 of what the measured total leaves after the Wiedemann–Franz law. Only room temperature was compared.", "total_at_300_k_w_per_m_k": 4.31, "electrons_part_at_300_k_w_per_m_k": 3.44, "their_lorenz_number_v2_per_k2": 2.45e-08, "vibrations_part_at_300_k_w_per_m_k": 0.87, "total_by_temperature_w_per_m_k": {"100 K": 1.71, "150 K": 2.44, "200 K": 3.09, "250 K": 3.71, "300 K": 4.31, "400 K": 5.5, "500 K": 6.71, "600 K": 7.94}}, "thermopower": {"method": "The same Kubo–Greenwood sums, in r²SCAN without spin, by our plane-wave PAW DFT code.", "known_error": "It isn't converged in the mesh or the broadening, and halving or doubling that flipped its sign in about a third of 270 alloys. In three papers' nine glasses, eight of them based on Ca or Ga, its sign was right, and its root-mean-square error was 4 µV/K, against 6 for guessing zero. It didn't follow their changes with composition.", "at_300_k_microvolt_per_k": 0.9, "its_standard_error_over_the_cells": 1.0, "at_other_broadenings_microvolt_per_k": {"0.05 eV": 1.3, "0.2 eV": 1.7}}, "density_of_states": {"method": "Our sums over the same levels, in r²SCAN without spin, by our plane-wave PAW DFT code, each broadened by exp(−x²/s²) with s = 0.15 eV, and counting both spins.", "known_error": "It wasn't checked against measurements. A measured Sommerfeld coefficient is larger than the bare one, by the electrons' coupling to vibrations and spins.", "at_the_fermi_level_per_ev_and_atom": 0.78, "bare_sommerfeld_coefficient_mj_per_k2_and_mole_of_atoms": 1.8, "by_depth_below_the_fermi_level_per_ev_and_atom": {"0.5 eV": 0.97, "1 eV": 0.89, "1.5 eV": 0.76, "2 eV": 0.63, "2.5 eV": 0.5, "3 eV": 0.41, "3.5 eV": 0.34, "4 eV": 0.28, "4.5 eV": 0.24, "5 eV": 0.23, "5.5 eV": 0.21, "6 eV": 0.2, "6.5 eV": 0.19, "7 eV": 0.17, "7.5 eV": 0.14, "8 eV": 0.13}}, "thermodynamics": {"method": "Our harmonic sums over the modes of cells 1 and 2, in r²SCAN without spin, by our plane-wave PAW DFT code, at constant volume and with no part for electrons or spins.", "known_error": "They weren't checked against measurements. They leave out anharmonicity, expansion, the glass transition and the configurational entropy.", "heat_capacity_j_per_g_k": {"100 K": 0.301, "150 K": 0.44, "200 K": 0.518, "250 K": 0.564, "300 K": 0.592, "400 K": 0.623, "500 K": 0.638, "600 K": 0.646}, "vibrational_entropy_at_300_k_j_per_k_and_mole_of_atoms": 25.8, "zero_point_energy_mev_per_atom": 43.9}, "notes_on_the_results": {"remarks": ["6 of the 6 melts showed Bragg peaks at first, and ended amorphous only when cooled again, faster."]}, "run_times": ["r²SCAN ground state and Kubo–Greenwood sums in our DFT code, 6 runs (100 atoms): 139 to 164 s each on 16 vCPUs (AMD EPYC).", "r²SCAN relaxation, perturbation theory and Allen–Feldman sums in our DFT code, 2 runs (100 atoms): 528 to 540 s each on 16 vCPUs (AMD EPYC)."]}